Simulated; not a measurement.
{"formula": "K5CuO2Se", "space_group": "P4/mmm", "property": "Bader charges", "method": {"name": "r²SCAN+rVV10, with Bader's analysis of the density", "program": "our DFT code", "known_error": "In our tests on over 100 crystals, our DFT code's and VASP's mean charges of an element differed by 0.01 e in the median, and by about 0.3 e at most, in perchlorates, where our DFT code's match a calculation with all the electrons."}, "notes": ["A Bader charge is not an oxidation state: in a salt it's usually smaller, and in an alloy it also counts how the atoms share the space.", "Our own script averages the atoms' charges, and gives any maximum of the density on a bond between two like atoms of a non-metal or metalloid to those atoms.", "The remaining notes are on the crystal's structure and ground state.", "r²SCAN+rVV10 puts Cu's and Ag's filled d levels too high, so such a compound's gap is typically 0.6 to 1.1 eV too narrow, and can close."], "values": {"mean_charges_e": {"K": 0.78, "Cu": 0.28, "O": -1.34, "Se": -1.53}, "mean_basin_volumes_Å3": {"K": 22.2, "Cu": 30.6, "O": 17.4, "Se": 50.9}}, "structure": {"cell": {"a": 5.233, "c": 8.752}, "sites": [["K", "1a", 0, 0, 0], ["K", "4i", 0, 0.5, 0.2561], ["Cu", "1b", 0, 0, 0.5], ["O", "2g", 0, 0, 0.2966], ["Se", "1c", 0.5, 0.5, 0]], "relaxed_in": "r²SCAN+rVV10", "starting_structure": "a calculated one, made by putting other elements into a structure from the Materials Project or the Crystallography Open Database and relaxing it with the learned potential PET-OMat"}, "ground_state": {"method": "r²SCAN+rVV10", "program": "our DFT code", "energy_above_hull_meV_per_atom": 0, "magnetic_order": "none"}, "notes_on_the_results": {"notes": ["The basins leave out 5% of the cell, where the density is under 0.001 electrons per bohr³."]}, "run_times": {"this_property": ["Our DFT code, r²SCAN+rVV10 single point with Bader charges (9 atoms, 150 k-points): 25 s on 4 vCPUs (Intel Xeon)."]}}